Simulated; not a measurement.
{"formula": "Mg2TiO4", "space_group": "P4_122", "property": "point defect", "of": {"defect": "interstitial H"}, "method": {"name": "HSE06 supercell at one k-point, with the atoms held where r²SCAN left them after a search in PBEsol, and corrected for its size", "program": "VASP 6.6.1, with our DFT code for the band gap and the permittivities, and pydefect 0.10.1 for the correction", "known_error": "This sort of defect wasn't checked systematically, but donors' levels deeper than 0.1 eV were 0.3 eV from measured ones on average, and anion vacancies' 0.5 eV."}, "notes": ["Charges from +1 to −1 were calculated, in a supercell of 112 atoms whose images lie 11.9 Å apart. There, at one mean-value k-point, away from Γ, VASP relaxed twelve defect structures with PBEsol, and then, with r²SCAN, the best at each charge that the defect held. A relaxation stops, often at its first step in the second functional, once it is predicted to gain under 4 meV more in the first or 8 meV in the second, and that gain is counted. One that runs out of steps may have up to 50 meV left. The size correction (after Kumagai and Oba) uses a static permittivity of 13.0 to 18.7 by axis.", "Only its likeliest places were calculated, so a lower one may have been missed. Only the nearest neighbours are listed, so longer bonds may be left out.", "The remaining notes are on the crystal's structure and ground state.", "In a wide-gap oxide of Ti, V, Nb, Ta, Mo or W, the gap in r²SCAN is typically 0 to 15% below the measured edge of absorption, by our tests."], "caution": "Some of these results are doubtful; see the notes after them.", "structure": {"cell": {"a": 5.978, "c": 8.396}, "sites": [["Mg", "4a", 0, 0.2485, 0], ["Mg", "4c", 0.2521, 0.2521, 0.375], ["Ti", "4b", 0.5, 0.2365, 0], ["O", "8d", 0.0266, 0.2627, 0.7523], ["O", "8d", 0.2607, 0.4831, 0.9834]], "relaxed_in": "r²SCAN", "starting_structure": "a calculated one from the Materials Cloud three-dimensional crystals database, as copied in the data set Massive Atomic Diversity"}, "values": {"host_band_gap_eV": 5.23, "stable_charges": [1, 0, -1], "transition_levels": [{"charges": "+1/0", "above_valence_band_eV": 4.2, "below_conduction_band_eV": 1.03}, {"charges": "0/-1", "above_valence_band_eV": 5.15, "below_conduction_band_eV": 0.08}]}, "ground_state": {"method": "r²SCAN", "program": "our DFT code", "energy_above_hull_meV_per_atom": 5, "magnetic_order": "none"}, "notes_on_the_results": {"notes": ["VASP then ran HSE06 on three of the defect's structures and on the perfect cell, with the atoms held. Those are the states that were stable in r²SCAN or might become so, and the hybrid hasn't tested any other charge. The valence-band top is the perfect cell's highest level, moved by r²SCAN's step from its k-point to the true top, and the gap of 5.2 eV is HSE06's by our DFT code.", "As the Fermi level rises through the gap, the defect's charge goes from +1 to 0, then −1. (+1/0) lies 4.20 eV above the valence-band top and 1.03 eV below the conduction-band bottom. (0/−1) lies 5.15 eV above the valence-band top and 0.08 eV below the conduction-band bottom.", "Counting from the valence-band top, the study from r²SCAN's energies, in the same gap, has (+1/0) at 3.97 eV; (0/−1) unsettled at 5.19 eV. That study's energy at a charge of 0 isn't plain r²SCAN's, whose self-interaction tends to spread a carrier. The trapped electron's energy is taken from its orbital, as calculated in the same structure without that carrier.", "At a charge of +1, it has 1 O at 0.98 Å. At a charge of 0, with one unpaired electron and 85% of the atoms' spin on one Ti, it has 1 O at 0.99 Å. At a charge of −1, it has 1 Ti at 1.66 Å, 1 Mg at 1.92 Å and 1 O at 1.97 Å.", "With self-interaction taken out, the study in r²SCAN traps an electron 1.26 eV from the conduction-band bottom, at a charge of 0. Methods can differ by half an eV or more on such a carrier, even on one structure.", "The level (0/−1) lies so near the conduction-band bottom that the charge −1 may not be stable. In the study in r²SCAN, the last electron at a charge of −1 is bound hardly more deeply, if at all, than one that traps itself in the perfect crystal, which gains 0.72 eV with its self-interaction avoided. So it may belong or pass to the host, and that charge may not be stable. In such a compound of Ti, HSE06's gap may be too wide as well as too narrow, and the levels' depths err with it."]}, "run_times": {"this_property": ["Our DFT code, r²SCAN single point (28 atoms, 36 k-points): 13 s on 4 vCPUs (AMD EPYC).", "Our DFT code, HSE06 single point (28 atoms, 32 k-points): 52 s on 16 vCPUs (AMD EPYC).", "Our DFT code, r²SCAN single point with band energies (28 atoms, 64 k-points, bands at 4 k-points): 22 s on 4 vCPUs (AMD EPYC).", "Our DFT code, r²SCAN DFPT Γ-point phonons, permittivity and Born charges with their ground state (28 atoms, 36 k-points, further k-points of its own for the field's response): 76 s on 16 vCPUs (AMD EPYC).", "pydefect, finite-size charge corrections, 18 runs: 2 to 3 s each on 4 vCPUs, summing to 41 s.", "Its runs, timed or not, include those on the perfect crystal, and the semilocal search for the defect's structures."]}}